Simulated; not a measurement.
{"material": "amorphous Al₅₅La₂₃Mg₂₂ oxynitride with 7% N", "nominal_atomic_percent": {"Al": 23.47, "La": 9.82, "Mg": 9.39, "N": 4.01, "O": 53.31}, "how_its_cells_were_made": "The learned potential PET-MAD-S 1.6 cooled 6 melts of about 102 atoms (starting temperature 3500 to 4000 K) at 77 to 87 K/ps, with its pressure corrected to DFT's, to 45% of their starting temperature, and then to 300 K in a few ps. VASP, in r²SCAN+rVV10 without spin, then relaxed each glass's atoms and volume at 0 K. Springs kept the hot anions from pairing. So fast a quench leaves more disorder than a real glass has, and the composition may really crystallise or unmix.", "cell": "Number 3 of 6. One cell's values scatter about the glass's.", "atoms_in_the_cell": {"Al": 24, "La": 10, "Mg": 10, "N": 4, "O": 55}, "structure": {"method": "A learned potential's quench, last relaxed in r²SCAN+rVV10 by our DFT code.", "cubic_cell_side_angstrom": 10.95, "positions_angstrom": {"Al": [[5.4, 6.86, 2.53], [8.46, 5.4, 2.6], [7.4, 0.38, 0.07], [0.72, 8.23, 6.27], [2.75, 7.29, 4.15], [1.98, 6.92, 9.23], [6.68, 9.43, 8.22], [7.64, 4.21, 5.57], [1.05, 3.24, 2.19], [5.77, 2.68, 0.87], [6.33, 8.71, 0.98], [9.75, 3.24, 7.55], [10.69, 8.56, 9.77], [2.05, 9.07, 0.51], [4.18, 9.72, 3.0], [7.01, 6.28, 7.84], [9.1, 0.07, 8.39], [3.62, 1.83, 2.5], [0.91, 2.79, 5.27], [5.61, 5.48, 10.74], [7.46, 10.12, 5.56], [6.44, 0.69, 3.08], [2.94, 4.81, 3.1], [4.2, 5.41, 8.13]], "La": [[1.44, 0.59, 7.95], [9.19, 8.99, 2.75], [4.41, 0.52, 9.81], [4.4, 1.96, 5.79], [9.16, 2.1, 2.66], [0.3, 0.61, 0.34], [3.85, 8.96, 6.82], [0.29, 6.0, 1.08], [1.25, 10.68, 4.09], [0.0, 5.66, 4.7]], "Mg": [[5.95, 4.12, 3.19], [9.07, 1.3, 5.82], [2.92, 3.6, 10.68], [8.61, 7.61, 6.19], [10.47, 5.86, 8.36], [1.81, 3.88, 7.95], [9.33, 3.38, 10.64], [4.67, 5.27, 5.53], [8.22, 6.61, 10.74], [4.33, 7.87, 10.09]], "N": [[0.26, 3.86, 6.61], [4.62, 0.52, 3.41], [5.41, 7.11, 0.63], [4.15, 6.12, 3.72]], "O": [[7.6, 10.93, 1.93], [0.12, 2.87, 0.67], [8.0, 5.69, 6.48], [10.48, 0.04, 2.43], [1.34, 5.33, 9.24], [8.37, 4.19, 3.95], [9.95, 6.99, 9.95], [6.4, 1.79, 10.5], [8.02, 8.3, 0.8], [3.83, 0.42, 7.5], [5.85, 10.21, 0.25], [2.49, 7.49, 10.83], [8.35, 2.94, 6.51], [0.29, 8.84, 0.53], [2.28, 2.38, 9.23], [7.58, 7.96, 7.88], [5.08, 9.18, 8.89], [2.25, 4.38, 1.46], [5.59, 8.69, 2.66], [6.62, 2.35, 2.42], [6.88, 5.78, 9.51], [10.58, 1.69, 4.65], [0.09, 8.73, 4.6], [10.59, 4.15, 2.73], [10.39, 7.06, 6.68], [8.95, 1.38, 0.12], [6.84, 5.98, 2.94], [7.97, 8.7, 4.74], [3.55, 4.25, 6.97], [1.68, 3.9, 4.08], [7.49, 0.65, 4.55], [9.68, 6.65, 2.84], [8.75, 10.52, 6.73], [9.51, 4.23, 8.94], [2.32, 10.36, 10.25], [10.02, 1.52, 7.97], [5.44, 6.13, 7.1], [10.35, 10.2, 9.27], [1.6, 9.78, 6.49], [2.13, 1.59, 5.7], [5.95, 3.85, 5.23], [4.3, 4.77, 9.75], [5.74, 4.36, 1.09], [8.75, 4.96, 0.89], [7.59, 10.63, 9.22], [1.64, 6.43, 3.06], [2.74, 9.65, 1.98], [3.51, 7.02, 8.44], [1.86, 1.66, 2.43], [3.39, 8.94, 4.38], [6.09, 9.96, 6.6], [4.06, 2.14, 0.8], [0.95, 8.12, 8.52], [4.06, 3.34, 3.33], [2.06, 7.09, 5.77]]}}, "density": {"method": "The volume that VASP's r²SCAN+rVV10 gave after the learned potential's quench.", "known_error": "It was 4% from the measured density (root mean square) in 45 oxide glasses and dense films.", "g_per_cm3": 4.07}, "thermal_conductivity": {"method": "Calculated by the harmonic theory of Allen and Feldman, in r²SCAN+rVV10 without spin, by our plane-wave PAW DFT code. That relaxed the cell's atoms again at its volume, to 0.003 eV/Å, and found its force constants by perturbation theory, at 500 eV and Γ. They were interpolated to 4×4×4 wavevectors, with the long-ranged forces of the Born charges. A mode's diffusivity sums its couplings to the others by the heat flux, and we gave that sum's delta function a Gaussian's standard deviation of 1.2 meV, which is four spacings of the lower half of the modes. The modes have Bose–Einstein statistics, and the structure is frozen at every temperature. Anharmonicity, the long free paths of sound waves, any electrons' heat and a film's interfaces are left out.", "known_error": "It usually reads low, and it failed its check on films. For about 55 bulk oxide glasses at room temperature, it gave a median 0.8 of the measured value, and 0.65 to 1.1 for eight in ten. About a quarter of those were measured as diffusivities, which we multiplied by our own heat capacities. For 19 oxide and nitride films the median was 0.8 too, but that range was 0.5 to 1.6, and it predicted the changes between one laboratory's films no better than assuming none. In–Zn and In–Ga–Zn oxides read 0.45 to 0.75, and no oxide of Hf or Zr could be checked. Other temperatures are nearly unchecked, and the cold values can be much lower still, as Si₃N₄'s was at 100 K.", "at_300_k_w_per_m_k": 1.01, "along_x_y_and_z_at_300_k_w_per_m_k": [1.05, 1.01, 0.985], "by_temperature_w_per_m_k": {"100 K": 0.452, "150 K": 0.669, "200 K": 0.825, "250 K": 0.936, "300 K": 1.01, "400 K": 1.11, "500 K": 1.17, "600 K": 1.2}}, "dielectric_response": {"method": "Perturbation theory in r²SCAN+rVV10 by our DFT code, on a shifted 2×2×2 mesh, with the ions' part from the harmonic modes at Γ. One soft mode can dominate that part in a cell.", "known_error": "These weren't themselves checked against measurements. In 356 oxide cells both constants were a median 2% above those of a method in VASP, whose static constant erred by about 25% against measured oxides. That one was 1.6 to 1.8 times too high for five of nine films with much La or Zr, and only 0.4 to 0.6 of the four highest measured constants, those of Nb₂O₅, SrTa₂O₆, LaLuO₃ and a bismuth borate.", "electronic_dielectric_constant": 3.32, "static_dielectric_constant": 13.6, "mean_born_charges_e": {"Al": 2.59, "La": 3.92, "Mg": 2.02, "N": -2.23, "O": -2.05}}, "run_times": ["r²SCAN+rVV10 relaxation, perturbation theory with a field and Allen–Feldman sums in our DFT code (103 atoms): 494 s on 16 vCPUs (AMD EPYC)."]}